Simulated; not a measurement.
{"formula": "Sb2Te2S", "space_group": "R-3m", "property": "point defect", "of": {"defect": "Te on S's site"}, "method": {"name": "r²SCAN+rVV10 supercell at one k-point, searched from several starting structures in PBEsol, corrected for its size, and set against HSE06's band edges", "program": "VASP 6.6.1, with our DFT code for the band edges and the permittivity, and pydefect 0.10.1 for the correction", "known_error": "This sort of defect wasn't checked systematically, but donors' levels deeper than 0.1 eV were 0.4 eV from measured ones on average, and anion vacancies' 0.6 eV; formation energies were 0.5 eV off for Schottky and Frenkel pairs, nearly all in halides, and a like calculation of neutral oxygen vacancies was 0.8 eV off."}, "notes": ["An electron that might trap itself beside it wasn't sought. Only the nearest neighbours are listed, so longer bonds may be left out.", "The remaining notes are on the crystal's structure and ground state.", "Without spin–orbit coupling, a narrow gap in r²SCAN+rVV10 of a compound of Sb, Te, Hg or Tl can be too wide as well as too narrow.", "With spin–orbit coupling a gap in r²SCAN+rVV10 is usually too narrow, so it needn't be nearer the real one than the gap without."], "caution": "Some of these results are doubtful; see the notes after them.", "structure": {"cell": {"a": 4.156, "c": 30.055}, "sites": [["Sb", "6c", 0, 0, 0.3887], ["Te", "6c", 0, 0, 0.2199], ["S", "3a", 0, 0, 0]], "relaxed_in": "r²SCAN+rVV10", "starting_structure": "a calculated one from the Alexandria database"}, "values": {"host_band_gap_eV": 0.46, "stable_charges": [0], "transition_levels": [], "formation_energy_with_fermi_level_at_valence_band_top_eV": {"0": 0.3}, "formation_energy_with_fermi_level_in_mid_gap_eV": 0.3, "growth_for_these_energies": {"favours_the_defect": "most", "chemical_potentials_from_elements_at_0_K_eV": {"Te": 0.0, "S": -0.32}, "in_equilibrium_with": ["solid Sb₂Te₃ from the Materials Project"]}}, "ground_state": {"method": "r²SCAN+rVV10", "program": "our DFT code", "energy_above_hull_meV_per_atom": 2, "magnetic_order": "none"}, "notes_on_the_results": {"notes": ["Charges from +2 to −2 were calculated, in a supercell of 50 atoms whose images lie 11.0 Å apart. There, at one mean-value k-point, away from Γ, VASP relaxed 13 defect structures with PBEsol, and then, with r²SCAN+rVV10, the best at each charge that the defect held. A relaxation stops, often at its first step in the second functional, once it is predicted to gain under 4 meV more in the first or 8 meV in the second, and that gain is counted. One that runs out of steps may have up to 50 meV left. The size correction (after Kumagai and Oba) uses a static permittivity of 17 to 156 by axis, from our DFT code's perturbation theory with r²SCAN. That functional gives this crystal a direct gap of only 0.30 eV, so the permittivity is a rough one, from a coarse k-mesh that avoids the points of high symmetry.", "Aligned by the mean electrostatic potential, HSE06's valence-band top lies 0.14 eV below r²SCAN+rVV10's, and its conduction-band bottom 0.07 eV above r²SCAN+rVV10's, whose gap is 0.25 eV with the supercell's settings. Spin–orbit coupling is left out, and may narrow that gap by up to a few tenths of an eV. Unless it is said below, a deep level stays put while those edges move, so its depth changes by that edge's shift.", "The defect is neutral at every Fermi level, with no level in the gap.", "At a charge of 0, it has 6 Sb at 3.04 Å, where S had 6 Sb at 2.92 Å.", "These energies put the crystal 2 meV per atom above its competing phases of other formulas, which is within the functional's error, so it is taken as level with them, which narrows the chemical potentials' range or fixes them."]}, "run_times": {"this_property": ["Our DFT code, r²SCAN single point, 2 runs (5 atoms): 6 s (100 k-points) and 8 s (338 k-points) on 4 vCPUs (AMD EPYC).", "Our DFT code, r²SCAN single point with band energies, 4 runs (5 atoms): from 4 s (121 k-points, bands at 4 k-points) to 7 s (169 k-points, bands at 88 k-points) on 4 vCPUs (AMD EPYC), summing to 23 s.", "Our DFT code, HSE06 single point with band energies (5 atoms, 100 k-points, bands at 4 k-points): 38 s on 16 vCPUs (AMD EPYC).", "Our DFT code, r²SCAN DFPT permittivity and Born charges with their ground state (5 atoms, 64 k-points): 3.6 min on 4 vCPUs (AMD EPYC).", "Our DFT code, r²SCAN DFPT Γ-point phonons with their ground state (5 atoms, 64 k-points): 7.0 min on 4 vCPUs (AMD EPYC).", "pydefect, finite-size charge corrections, 12 runs: 2 to 3 s each on 4 vCPUs (AMD EPYC), summing to 31 s.", "Its runs, timed or not, include those on the perfect crystal, and any on an element, but not those behind its hull of competing phases."]}}